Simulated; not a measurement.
{"formula": "NaBaCuF6", "space_group": "P312", "property": "refractive index and optical absorption", "method": {"name": "r²SCAN by independent particles, moved to HSE06's gap, without excitons, local fields, phonons or spin–orbit coupling", "program": "dft", "known_error": "We have no test on magnets, and in our tests on 54 other crystals with direct gaps over 1.2 eV, it missed the refractive index measured below the gap by 3% on average."}, "notes": ["In a magnet one shift for all transitions is crude, and those within an ion's own shell, which colour many such crystals, are missing.", "The onsets share the error of HSE06's gap. In our tests on 44 magnetic insulators of 3d metals, HSE06 missed the measured gap, mostly an edge of absorption, by 0.7 eV on average, and was usually too wide.", "The remaining notes are on the crystal's structure and ground state.", "r²SCAN can choose the wrong magnetic order, or give one to a crystal that really has none."], "caution": "The crystal's structure or ground state is in some doubt; see the notes after the results.", "structure": {"cell": {"a": 5.527, "c": 5.393}, "sites": [["Na", "1a", 0, 0, 0], ["Ba", "1d", "1/3", "2/3", 0.5], ["Cu", "1e", "2/3", "1/3", 0], ["F", "6l", 0.3808, 0.0597, 0.7973]], "relaxed_in": "r²SCAN", "starting_structure": "a calculated one from the Alexandria database"}, "values": {"refractive_index_at_long_wavelengths": 1.51, "electronic_permittivity": 2.28, "refractive_index_at_589_nm": 1.53, "refractive_index_at_589_nm_by_polarisation": {"across c": 1.53, "along c": 1.54}, "birefringence_at_long_wavelengths": 0.007, "birefringence_at_589_nm": 0.008, "abbe_number": 28, "onset_of_direct_absorption_at_1_per_μm_eV": 4.28, "onset_above_band_gap_eV": 0.01, "onset_of_direct_absorption_at_10_per_μm_eV": 4.36, "direct_absorption_at_589_nm_per_μm": 0, "efficiency_of_an_ideal_solar_cell_0.5_μm_thick_by_direct_absorption_percent": 0.0}, "ground_state": {"method": "r²SCAN", "program": "dft", "energy_above_hull_meV_per_atom": 36, "magnetic_order": "antiferromagnetic"}, "notes_on_the_results": {"notes": ["Every transition is moved up by 2.01 eV, which makes the least direct gap 4.27 eV, as in HSE06. That is also its band gap.", "The transition across r²SCAN's least direct gap is forbidden or nearly so: its Kane energy 2|p|²/m is under 0.01 eV. The first transition at that point whose mean Kane energy is 1 eV or more lies 2.51 eV higher. But absorption is strong just above that gap, so the transition across the least direct gap doesn't describe the edge.", "The polarisations' onsets lie close together: their spread, from where one reaches 1 per μm to where all do, is 0.01 eV.", "Up to 11 eV, the mean ε₂, smoothed by 0.1 eV, has peaks of 0.38 at 4.4 eV, 2.7 at 5.3 eV and 5.7 at 6.8 eV.", "The remaining notes are on the crystal's structure and ground state.", "Without a U, the gap in r²SCAN of a compound with moments on an open d shell can be several times too narrow."]}, "run_times": {"this_property": ["HSE06 single point with band energies (18 atoms, 32 k-points, bands at 3 k-points, spin-polarised): 2.2 min on 16 vCPUs (Intel Xeon).", "r²SCAN single point with independent-particle optics (18 atoms, 196 k-points, 149 bands, k·p interpolation between the k-points, spin-polarised): 72 s on 16 vCPUs (Intel Xeon).", "r²SCAN single point with independent-particle optics (18 atoms, 196 k-points, 1 k-point for the optics, 37 empty bands, spin-polarised): 35 s on 16 vCPUs (Intel Xeon).", "Together these used 64 vCPU-minutes."]}}